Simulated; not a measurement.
{"formula": "In2SnBi", "space_group": "P4/mmm", "property": "relaxed structure and formation energy", "method": {"name": "r²SCAN+rVV10", "program": "dft"}, "notes": ["A learned potential took the relaxation's first steps, and DFT finished it. No distortion of lower symmetry was looked for, except any that an order of spins or orbitals brings, so the crystal may be unstable against one.", "The values with spin–orbit coupling rest on a further run, with no atom moved. All the others leave it out.", "The hull is built from a list of measured and predicted phases of these elements, in the same method. Most of those were relaxed by a learned potential and then loosely by DFT, which in a few left the potential's cell as it was.", "Without spin–orbit coupling, which lowers free atoms of Tl, Pb, Bi and Po, the cohesive energy is too high.", "The states at the Fermi level are averaged over about 0.1 eV.", "The formation energy is relative to fcc In, grey Sn and rhombohedral Bi.", "Our list of phases has no other structure of this formula, so none was compared."], "values": {"formation_energy_eV_per_atom": 0.088, "energy_above_hull_meV_per_atom": 108, "cohesive_energy_eV_per_atom": 2.74, "band_gap_eV": 0.0, "states_at_fermi_level_per_eV_per_atom": 0.47, "unenhanced_sommerfeld_coefficient_mJ_per_K2_per_mol_of_atoms": 1.1, "density_g_per_cm3": 8.38, "volume_Å3_per_atom": 27.61, "magnetic_order": "none", "formation_energy_with_spin_orbit_eV_per_atom": 0.088, "band_gap_with_spin_orbit_eV": 0.0, "states_at_fermi_level_with_spin_orbit_per_eV_per_atom": 0.47, "dimensions_of_bonding": 3, "is_polar": false, "nearest_neighbours_Å": {"In–Bi": 3.32, "In–Sn": 3.32}, "neighbours": {"In": "4 Sn at 3.32 Å, 4 Bi at 3.32 Å and 4 In at 3.58 Å [cuboctahedron]", "Sn": "8 In at 3.32 Å and 4 Bi at 3.58 Å [cuboctahedron]", "Bi": "8 In at 3.32 Å and 4 Sn at 3.58 Å [cuboctahedron]"}, "lowest_mixture_of_other_formulas": [{"formula": "InBi", "space_group": "F-43m", "share_of_atoms": 0.5, "formation_energy_eV_per_atom": -0.04, "structure_is_from": "the Materials Project"}, {"formula": "In", "share_of_atoms": 0.25}, {"formula": "Sn", "share_of_atoms": 0.25}], "energy_above_that_mixture_meV_per_atom": 108}, "structure": {"cell": {"a": 5.063, "c": 4.309}, "sites": [["In", "2e", 0, 0.5, 0.5], ["Sn", "1a", 0, 0, 0], ["Bi", "1c", 0.5, 0.5, 0]], "relaxed_in": "r²SCAN+rVV10", "before_relaxation": {"source": "a calculated one from the Alexandria database", "space_group": "P4/mmm", "cell": {"a": 5.048, "c": 4.5}, "sites": [["In", "2e", 0, 0.5, 0.5], ["Sn", "1a", 0, 0, 0], ["Bi", "1c", 0.5, 0.5, 0]]}}, "notes_on_the_results": {"notes": ["The InBi in the mixture lies 13 meV per atom below a measured form, which is in space group P4/nmm (COD 9008957).", "No lower state came from starting with parallel or opposed spins."], "on_the_method": {"known_error": "On compounds with a large volume per atom in our tests, it missed measured formation enthalpies by 0.06 eV per atom and volumes by 1.7% on average. Its competing phases and elements may have used any of our builds. Put on one zero, their energies agreed within 0.13 meV per atom in nine of ten, but about one magnetic run in fifty ended in another state."}}, "run_times": {"relaxation_and_ground_state": ["The learned potential PET-MAD, first guess at the structure, which DFT may not use (4 atoms): 8 s on 4 vCPUs (AMD EPYC).", "r²SCAN+rVV10 single point, 8 runs: from 7 s (4 atoms, 288 k-points, light settings) to 16 s (8 atoms, 144 k-points, spin-polarised, light settings) on 4 vCPUs (Intel Xeon), summing to 94 s.", "r²SCAN+rVV10 relaxation, 2 runs (4 atoms): 23 s (350 k-points, 8 steps) and 29 s (320 k-points, 15 steps) on 4 vCPUs (Intel Xeon).", "r²SCAN+rVV10 relaxation (4 atoms, 1,936 k-points, 9 steps): 20 s on 16 vCPUs (Intel Xeon).", "r²SCAN+rVV10 single point with band energies (4 atoms, 384 k-points, bands at 198 k-points): 11 s on 4 vCPUs (Intel Xeon).", "r²SCAN+rVV10 single point with density of states (4 atoms, 1,372 k-points): 26 s on 4 vCPUs (Intel Xeon).", "r²SCAN+rVV10+SOC single point with density of states (4 atoms, 1,372 k-points): 13 s on 16 vCPUs (Intel Xeon).", "Together these used 22 vCPU-minutes."]}}